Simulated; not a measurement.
{"material": "amorphous Ti₀.₇Y₀.₃O₁.₈₅ on AlGaAs₂", "family": "amorphous insulators on silicon, germanium and other cubic channels", "design": {"channel": "AlGaAs2", "host": "Ti", "guest": "Y", "share": 0.3, "nitrogen": 0}, "what": "one cell of amorphous Ti₀.₇Y₀.₃O₁.₈₅", "formula": "Ti24Y10O63", "method": "Quenched from the melt with the learned potential PET-MAD, which also gave the vibrations, and relaxed with its cell in r²SCAN (our DFT code). The gap with vibrations is from one snapshot, so its difference from the gap at rest is noisy. A gap is at Γ. It passes over one filled level for every 20 anions, and up to as many empty ones that are spread over fewer than ten atoms. The number of empty levels that are passed over is 2 in r²SCAN, 1 in HSE06, and in dielectric-dependent PBE0 1 at rest and 2 in the snapshot. So those four gaps may not all end on the same level. With 1 empty level passed over in each, and the same filled ones, the gaps would be 3.52, 4.74, 5.30 and 4.88 eV. Our DFT code is version 0.2.0, and VASP is version 6.6.1, in our patched build r10. PET-MAD gives forces in two ways, as the gradient of its energy and by a quicker direct prediction, which needn't agree with it. This cell was quenched with the gradient, and the glasses in the method's own check against measurements with the direct forces. The optical permittivity is from r²SCAN in VASP.", "check_against_measurements": {"summary": "This method failed its check, against internal photoemission from one group on 12 channels and photoemission from seven groups on silicon. Between channels, a change in the insulator's conduction edge over the channel's valence edge was 0.68 eV off (root mean square), where 0.5 was allowed and predicting no change gives 0.70. A change of insulator was 0.69 eV off for electrons, against 0.64, and 0.87 for holes, against 0.92. Without silica, both were about twice as far off as predicting no change. Against internal photoemission, the conduction edges of insulators other than silica lay 0.5 eV too low on silicon, on average, and 0.5 eV too high on germanium. Barriers for holes were 0.7 eV too high on average, and Al₂O₃'s and HfO₂'s on silicon 0.9 to 2.3 eV too high. Nine of the alloy channels weren't compared, SiGe among them. The channel's gap, which the barrier for electrons subtracts, is unchecked, as are the density, the permittivity and the bonds.", "properties": {}}, "caveats": ["By our own rule, a cell is partly crystallised if its cations' strongest Bragg peak is over half a perfect crystal's. Glassy ones have 0.15 to 0.4 of it, and some lie between.", "The hybrid's gaps of these glasses can miss those of real films by about 2 eV either way. Silica's is 9.9 eV against a measured 8.9 (Afanas'ev and Stesmans, 2000)."], "quench_ps": 14.1, "partly_crystallised": false, "density_g_cm3": 3.893, "optical_permittivity_zz": 4.371, "gap_ev": {"r2scan": 3.602, "hse06": 4.737, "dielectric_dependent_pbe0": 5.299, "dielectric_dependent_pbe0_with_vibrations": 4.936}, "cations": {"Ti": {"anions_around": 5.25, "median_bond_angstrom": 1.901}, "Y": {"anions_around": 7.4, "median_bond_angstrom": 2.373}}, "largest_force_left_ev_angstrom": 0.047, "structure_from_learned_potential": {"lattice_angstrom": [[10.932, 0.0, 0.0], [0.0, 10.932, 0.0], [0.0, 0.0, 10.932]], "sites_fractional": [["Ti", 0.6611, 0.8717, 0.8527], ["O", 0.4881, 0.5314, 0.7575], ["O", 0.6147, 0.715, 0.3315], ["O", 0.7828, 0.9584, 0.914], ["Ti", 0.5988, 0.5532, 0.8816], ["Ti", 0.9157, 0.2134, 0.1469], ["Y", 0.6797, 0.3695, 0.0882], ["Ti", 0.024, 0.7103, 0.3553], ["O", 0.6348, 0.2052, 0.9549], ["O", 0.0383, 0.8499, 0.0827], ["O", 0.7418, 0.2351, 0.5669], ["Ti", 0.8896, 0.8045, 0.6253], ["O", 0.7571, 0.2082, 0.1983], ["O", 0.1604, 0.008, 0.4388], ["O", 0.7678, 0.8607, 0.4915], ["Y", 0.9572, 0.4539, 0.8945], ["Ti", 0.3269, 0.1661, 0.1634], ["O", 0.5386, 0.5224, 0.0309], ["Ti", 0.4159, 0.3887, 0.7192], ["O", 0.921, 0.1204, 0.4424], ["O", 0.0171, 0.0646, 0.2277], ["O", 0.0232, 0.8063, 0.5029], ["O", 0.9386, 0.3694, 0.4673], ["O", 0.7378, 0.8222, 0.7081], ["Y", 0.6091, 0.0593, 0.1074], ["Ti", 0.0439, 0.4455, 0.3332], ["O", 0.5751, 0.9786, 0.745], ["O", 0.7314, 0.7945, 0.1359], ["Y", 0.3561, 0.0912, 0.4872], ["Ti", 0.3707, 0.9221, 0.0127], ["Ti", 0.1594, 0.8781, 0.7972], ["O", 0.1727, 0.1891, 0.0558], ["O", 0.9072, 0.6469, 0.6638], ["O", 0.4132, 0.0958, 0.0223], ["Ti", 0.9267, 0.0307, 0.8548], ["Ti", 0.2208, 0.3316, 0.9843], ["O", 0.5192, 0.7763, 0.5687], ["Ti", 0.0817, 0.0027, 0.0792], ["O", 0.4847, 0.1634, 0.2367], ["O", 0.3909, 0.6858, 0.2724], ["Ti", 0.8873, 0.504, 0.5677], ["O", 0.2496, 0.9803, 0.1436], ["O", 0.6905, 0.9969, 0.2884], ["O", 0.5334, 0.2731, 0.7169], ["O", 0.7446, 0.5532, 0.1946], ["Y", 0.5448, 0.7169, 0.1177], ["Ti", 0.1967, 0.8415, 0.4943], ["O", 0.2259, 0.8933, 0.6433], ["O", 0.8871, 0.7759, 0.291], ["O", 0.9226, 0.6285, 0.9996], ["O", 0.3563, 0.8824, 0.4115], ["O", 0.2753, 0.6866, 0.5096], ["Y", 0.3869, 0.3783, 0.3348], ["O", 0.7417, 0.5257, 0.4894], ["Ti", 0.8515, 0.6705, 0.1416], ["Ti", 0.425, 0.6976, 0.4497], ["O", 0.2525, 0.1882, 0.3228], ["O", 0.5394, 0.9018, 0.9755], ["O", 0.0919, 0.2173, 0.5706], ["O", 0.1389, 0.4753, 0.0038], ["O", 0.8859, 0.3439, 0.0461], ["O", 0.3053, 0.1429, 0.681], ["O", 0.2743, 0.3931, 0.6317], ["O", 0.317, 0.9388, 0.8599], ["O", 0.0944, 0.0057, 0.8968], ["Ti", 0.1873, 0.2637, 0.6951], ["O", 0.8882, 0.1467, 0.746], ["Ti", 0.6424, 0.5392, 0.3602], ["Ti", 0.7307, 0.8457, 0.3198], ["O", 0.104, 0.3091, 0.837], ["Ti", 0.6182, 0.9021, 0.5891], ["O", 0.555, 0.0267, 0.501], ["Ti", 0.0783, 0.1311, 0.3688], ["O", 0.9759, 0.898, 0.7374], ["O", 0.1618, 0.783, 0.3012], ["O", 0.0111, 0.5877, 0.2234], ["Y", 0.6377, 0.1856, 0.3954], ["O", 0.3438, 0.3177, 0.8581], ["O", 0.4596, 0.2569, 0.4653], ["Y", 0.7217, 0.2698, 0.7752], ["O", 0.7279, 0.4462, 0.8851], ["O", 0.47, 0.9032, 0.1871], ["O", 0.0064, 0.5746, 0.4559], ["O", 0.1499, 0.7332, 0.858], ["O", 0.4877, 0.5379, 0.4393], ["O", 0.1981, 0.4492, 0.3498], ["Ti", 0.9093, 0.2275, 0.5644], ["O", 0.9337, 0.0991, 0.0179], ["O", 0.338, 0.3315, 0.1234], ["Ti", 0.3267, 0.8391, 0.2486], ["O", 0.8883, 0.3962, 0.6993], ["O", 0.5995, 0.3924, 0.289], ["Y", 0.4463, 0.1211, 0.8258], ["O", 0.3233, 0.7639, 0.0631], ["O", 0.0177, 0.2903, 0.2634], ["Y", 0.135, 0.6743, 0.05], ["O", 0.6409, 0.7077, 0.9092]]}, "structure_after_r2scan": {"lattice_angstrom": [[10.911, 0.031, 0.124], [0.031, 10.945, 0.166], [0.124, 0.166, 10.881]], "sites_fractional": [["Ti", 0.6617, 0.8733, 0.8564], ["O", 0.4876, 0.5383, 0.7625], ["O", 0.6123, 0.7133, 0.3365], ["O", 0.7789, 0.9643, 0.9171], ["Ti", 0.5979, 0.5562, 0.8851], ["Ti", 0.9178, 0.2148, 0.144], ["Y", 0.679, 0.3683, 0.0901], ["Ti", 0.0224, 0.7092, 0.3573], ["O", 0.6395, 0.2097, 0.9571], ["O", 0.0387, 0.849, 0.0857], ["O", 0.7403, 0.2312, 0.5668], ["Ti", 0.8888, 0.8021, 0.6296], ["O", 0.7606, 0.2079, 0.1999], ["O", 0.1569, 0.0043, 0.438], ["O", 0.7666, 0.8575, 0.4944], ["Y", 0.9559, 0.4632, 0.8889], ["Ti", 0.3306, 0.1693, 0.1579], ["O", 0.5372, 0.5215, 0.0361], ["Ti", 0.4188, 0.3969, 0.7203], ["O", 0.9238, 0.1185, 0.4444], ["O", 0.0186, 0.0663, 0.2266], ["O", 0.0221, 0.801, 0.5062], ["O", 0.9281, 0.3701, 0.4609], ["O", 0.7365, 0.8195, 0.7128], ["Y", 0.6128, 0.0572, 0.1038], ["Ti", 0.044, 0.4439, 0.3312], ["O", 0.5735, 0.9774, 0.7469], ["O", 0.7313, 0.8007, 0.1397], ["Y", 0.3511, 0.0818, 0.4901], ["Ti", 0.3704, 0.9214, 0.0127], ["Ti", 0.1632, 0.8825, 0.7951], ["O", 0.1744, 0.1876, 0.0495], ["O", 0.9048, 0.6428, 0.6678], ["O", 0.4163, 0.0939, 0.019], ["Ti", 0.9269, 0.0291, 0.8542], ["Ti", 0.2172, 0.3337, 0.9789], ["O", 0.5173, 0.7707, 0.5723], ["Ti", 0.0821, 0.0026, 0.0788], ["O", 0.4899, 0.1722, 0.2256], ["O", 0.3917, 0.6826, 0.2764], ["Ti", 0.886, 0.5034, 0.5664], ["O", 0.2492, 0.9779, 0.1413], ["O", 0.6879, 0.9973, 0.289], ["O", 0.535, 0.2795, 0.7143], ["O", 0.7416, 0.5588, 0.1948], ["Y", 0.5475, 0.7154, 0.1204], ["Ti", 0.195, 0.8362, 0.4966], ["O", 0.2318, 0.8984, 0.6397], ["O", 0.8841, 0.7737, 0.2945], ["O", 0.9232, 0.6333, 0.9997], ["O", 0.3548, 0.877, 0.4121], ["O", 0.2742, 0.683, 0.5184], ["Y", 0.3887, 0.3726, 0.3336], ["O", 0.7393, 0.5301, 0.4937], ["Ti", 0.8519, 0.6748, 0.143], ["Ti", 0.4249, 0.6938, 0.4541], ["O", 0.2563, 0.1835, 0.3192], ["O", 0.5396, 0.8981, 0.979], ["O", 0.0947, 0.2268, 0.5607], ["O", 0.1341, 0.4774, 0.0005], ["O", 0.8861, 0.3465, 0.0413], ["O", 0.3005, 0.1457, 0.6816], ["O", 0.2826, 0.3976, 0.6258], ["O", 0.3188, 0.9405, 0.8592], ["O", 0.0946, 0.0068, 0.8942], ["Ti", 0.187, 0.2709, 0.6859], ["O", 0.89, 0.1469, 0.7439], ["Ti", 0.6411, 0.5376, 0.3638], ["Ti", 0.7271, 0.8448, 0.3219], ["O", 0.1063, 0.3186, 0.8304], ["Ti", 0.6157, 0.8961, 0.5923], ["O", 0.5514, 0.019, 0.501], ["Ti", 0.0803, 0.1307, 0.3663], ["O", 0.9755, 0.8972, 0.7388], ["O", 0.1623, 0.7818, 0.3078], ["O", 0.0118, 0.5901, 0.2237], ["Y", 0.6372, 0.1815, 0.3944], ["O", 0.3474, 0.3209, 0.8589], ["O", 0.4568, 0.2448, 0.4621], ["Y", 0.7225, 0.273, 0.777], ["O", 0.7272, 0.4496, 0.8842], ["O", 0.4696, 0.9032, 0.1886], ["O", 0.0121, 0.5706, 0.4587], ["O", 0.1538, 0.7357, 0.8562], ["O", 0.4853, 0.532, 0.4431], ["O", 0.1983, 0.4446, 0.3458], ["Ti", 0.9069, 0.2259, 0.5625], ["O", 0.9348, 0.0996, 0.0171], ["O", 0.3331, 0.3338, 0.1189], ["Ti", 0.3266, 0.836, 0.2491], ["O", 0.888, 0.3933, 0.6977], ["O", 0.6024, 0.3912, 0.2929], ["Y", 0.4427, 0.1238, 0.8205], ["O", 0.3239, 0.7628, 0.0666], ["O", 0.0185, 0.2922, 0.2588], ["Y", 0.1361, 0.6727, 0.0477], ["O", 0.6451, 0.7076, 0.9171]]}, "run_times": ["r²SCAN and HSE06 on the channel's crystal in our DFT code (8 atoms): 41 s on 16 vCPUs (AMD EPYC).", "melt and quench of the insulator on the channel with PET-MAD, 10 runs (231 atoms): 624 to 1,528 s each on 16 vCPUs (AMD EPYC, Intel Xeon).", "r²SCAN relaxation of the stack in our DFT code, 10 runs (231 atoms): 316 to 683 s each on 16 vCPUs (Intel Xeon).", "melt, quench and vibrations of the glass with PET-MAD, on its energy's gradient, 6 runs (97 atoms): 3,360 to 3,659 s each on 4 vCPUs (AMD EPYC).", "r²SCAN relaxation of the glass in our DFT code, 6 runs (97 atoms): 145 to 357 s each on 16 vCPUs (AMD EPYC).", "levels of the glass in our DFT code, once with HSE06 and twice with dielectric-dependent PBE0, 6 runs (97 atoms): 196 to 452 s each on 16 vCPUs (AMD EPYC, Intel Xeon)."]}